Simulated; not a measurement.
{"property": "formation energy and charge levels of a defect in a 2D semiconductor or insulator", "host": "monolayer PtSe₂ (1T)", "formula": "PtSe2", "defect": "Co on a site of Pt beside O on a site of Se", "symbol": "Co_Pt–O_Se", "series": ["Atoms on a site of Pt, beside O on a site of Se, in monolayer PtSe₂, with what is put in changing", "Monolayers with Co on the site of a cation beside O on the site of an anion, with the host changing"], "method": "Plane-wave PAW DFT in our DFT code, on a free-standing monolayer that repeats only in its plane, with no symmetry and no vibrations. r²SCAN+rVV10 made 91 rough relaxations in a cell of 36 sites at one k-point, from different sites, remade bonds, random moves and net spins, and from the lowest neutral shapes among 120 relaxations in a learned potential. The search had no starts from the learned potential PET-MAD. In 3,051 other cases its starts gave a neutral form over 0.1 eV (4% of a typical gap) below the other first starts' in 1.0%, and such a form of another defect in 2.4%. That test covered only neutral states. r²SCAN+rVV10 relaxed the lowest few at each charge in the main cell of 75 sites at Γ, and HSE06, which has no dispersion here, relaxed the lowest few of those, and each charge's shape at the next. r²SCAN+rVV10 also tried HSE06's lowest. rev-vdW-DF2 relaxed only r²SCAN+rVV10's lowest, or failing that HSE06's. Each of these three functionals has its own lattice, which is held. Forces were brought under 0.025 eV/Å. The charges from −2 to +2 were tried. The screened hybrid is a single point on HSE06's structure. It is r²SCAN with a share of exact exchange that follows the sheet's calculated screening, from 6% at short range to 100% at long range. Spin–orbit coupling is only in the values that name it, which are single points with any moment along the normal. Each listed charge's lowest state in the main cell was tested by our DFT code's search for lower electronic states. A charged cell is corrected to a lone defect by our own form of the dielectric-slab correction (after Komsa and others, Phys. Rev. X 4, 031044), with r²SCAN+rVV10's static polarisabilities and the far atoms' potentials.", "lab_check_and_known_error": "This kind missed its lab check for levels, sites and ionisation energies, and passed it for the type of doping. The levels were measured by tunnelling in Mo and W dichalcogenides on substrates, while these sheets are free, and are themselves uncertain by 0.1 to 0.35 eV. With spin–orbit shifts added, HSE06's one-electron levels missed 21 measured depths by 0.30 eV on average (14% of the gap, against a mark of 10%), mostly by being shallower, and ordered 87% of clearly different pairs rightly. Its charge transition levels missed 12 by 0.29 eV (15%), the screened hybrid's by 0.27 (14%), and both ordered only 55% rightly. HSE06 had the measured type of doping in 24 of 26 cases, and the site, shape or spin in 10 of 14, some of them measured on thicker crystals, and two hosts' ionisation energies missed by 3% on average. Before doubtful measurements were set aside those were 25 of 29, 10 of 15 and, for three hosts, 6%. No formation energy was checked against a measurement. In r²SCAN+rVV10, and mostly in Mo and W dichalcogenides, a cell about twice as large moved formation energies and levels by 0.02 eV on average (under 1% of the mean energy or gap), though a shallow carrier's can move by 0.2. In that functional VASP repeated 49 formation energies to 0.02 eV on average (0.7% of their mean size), and 99 levels to under 0.01 eV (0.3% of the gap). In 59 cases from across this kind, a search with three times the starts found an HSE06 state that was over 0.1 eV lower (4% of a typical gap) at 10 of 195 charges, by up to 0.85 eV, though at none in a Mo or W dichalcogenide.", "definitions": "A defect counts as named while its guests stay near their sites and no other atom leaves its own by most of a bond. Other defects of the same atoms, such as swaps, weren't searched in full. Charge transition levels are thermodynamic, between the lowest shapes and spins found at each charge, and include the weakly screened energy of charging a sheet in vacuum. Of the band gaps, only the screened hybrid's and G₀W₀'s have that energy too, so a level just beyond another method's edge (a negative depth) can be inside a free sheet's gap. The screened hybrid's depths can be a few tenths of an eV too large, as its gap is mostly wider than G₀W₀'s and lacks spin–orbit coupling. A substrate or a dielectric would narrow the gap, and make donors and acceptors shallower. A carrier spreads over the cell if its mean weight on the outer half of the atoms is over 60% of that on all. A charge that is only such a carrier isn't counted, and a method that doesn't hold a charge has no value for its levels. A defect that is positive at mid-gap acts as a donor, and one that is negative as an acceptor, while a neutral one may still be a deep trap. There two charges are given where a level lies within 0.1 eV, and a neutral defect's spread carrier counts as given up. The screening length is 2π times the in-plane polarisability. One-electron levels are Kohn–Sham eigenvalues above that method's valence band, aligned by the far atoms with no charge correction. They're among the ten bands on either side of the last filled one, less those that spread over the cell. Without spin or spin–orbit coupling each holds two electrons. HSE06's solid reservoirs have r²SCAN+rVV10's cells, which are scaled to its own minimum unless they hold layers, chains or molecules. In a limit that is rich in one of the host's elements, the monolayer sets the other's, and no further compound is considered. A method in which the monolayer is unstable against its elements has no such limits. Heights count from the bent sheet, and nearest atoms are in Å from the defect's middle, with z along the normal. Moments are Hirshfeld's. A small v is a vacancy.", "notes": ["HSE06 suits metals poorly, so its formation energies that rest on metallic Pt are less sure, though the levels don't rest on that. In HSE06, r²SCAN+rVV10 and rev-vdW-DF2 that metal has a cohesion of about 4.9, 6.1 and 5.9 eV an atom.", "The functionals differ over magnetic metals, and HSE06 suits them least, so formation energies from metallic Co are less sure, though the levels don't rest on that. In HSE06, r²SCAN+rVV10 and rev-vdW-DF2 that metal has 2.0, 1.7 and 1.6 μB, and a cohesion of 3.2, 4.9 and 5.2 eV an atom.", "Co_Pt–O_Se(+1) has another spin within 0.05 eV in HSE06, so its spin is undecided.", "Co_Pt–O_Se(+1) has opposed moments in HSE06, which favours them, so it may be a broken-symmetry stand-in for the true spin state. Its largest moment is 2.6 μB there, and 1.1 in r²SCAN+rVV10.", "Co_Pt–O_Se(0) has opposed moments in HSE06, which favours them, so it may be a broken-symmetry stand-in for the true spin state. Its largest moment is 2.0 μB there, and 1.0 in r²SCAN+rVV10.", "Co_Pt–O_Se(-1) is counted, in r²SCAN+rVV10 and the runs that start from it, with a net spin of 0 μB and another shape. There: One Co lies 0.09 Å along the normal and 0.14 Å sideways from a site of Pt, with 1 O at 2.07 Å and 5 Se at 2.38 (×2), 2.40 and 2.43 (×2) Å. One O lies 0.61 Å inwards and 0.07 Å sideways from a site of Se, with 1 Co at 2.07 Å and 2 Pt at 2.16 Å. The two sites are 2.51 Å apart. The Co and the O are 2.08 Å apart.", "At the charge +2, HSE06 didn't hold a further hole at the defect, though a run held it with the same atoms as another defect.", "In the screened hybrid the charge +1 is stable over less than 0.15 eV, which is within the method's error."], "host_values": {"lattice_constants_Å": {"HSE06": [3.692], "r²SCAN+rVV10": [3.684], "rev-vdW-DF2": [3.719]}, "bonds_in_HSE06_Å": {"Pt–Se": [2.5]}, "band_gap_eV": {"HSE06": 1.98, "screened hybrid": 2.47, "r²SCAN+rVV10": 1.57, "rev-vdW-DF2": 1.3, "r²SCAN+rVV10 with spin–orbit coupling": 1.4, "G₀W₀ from r²SCAN, on HSE06's structure": 2.35}, "valence_band_from_the_vacuum_eV": {"HSE06": -6.13, "screened hybrid": -6.44, "r²SCAN+rVV10": -5.95, "rev-vdW-DF2": -5.86, "r²SCAN+rVV10 with spin–orbit coupling": -5.75}, "static_screening_length_in_r²SCAN+rVV10_Å": 45.9, "formation_energy_eV_per_formula_unit": {"HSE06": -1.55, "r²SCAN+rVV10": -1.06, "rev-vdW-DF2": -0.88}}, "formation_energy_when_neutral_eV": {"from hcp Co, O₂ gas, fcc Pt and solid Se (P3_121)": {"HSE06": 1.52, "r²SCAN+rVV10": 0.94, "rev-vdW-DF2": 0.75}, "on the two limits": "They are lower bounds, since a guest's own compounds with the host's elements may form first, which can raise them by several eV.", "Pt-rich, with Co from hcp Co and O from O₂ gas": {"HSE06": 0.74, "r²SCAN+rVV10": 0.4, "rev-vdW-DF2": 0.31}, "Se-rich, with Co from hcp Co and O from O₂ gas": {"HSE06": -0.03, "r²SCAN+rVV10": -0.13, "rev-vdW-DF2": -0.13}}, "energy_to_part_it_into_its_two_neutral_defects_eV": {"HSE06": 0.35, "r²SCAN+rVV10": 0.34, "rev-vdW-DF2": 0.33}, "charge_with_the_Fermi_level_at_mid_gap": {"HSE06": "0", "screened hybrid": "0", "r²SCAN+rVV10": "0", "rev-vdW-DF2": "0"}, "charges_stable_within_the_gap": {"HSE06": [0, -1], "screened hybrid": [1, 0, -1]}, "charge_transition_levels": [{"transition": "(+1/0)", "from_the_vacuum_eV": {"HSE06": -6.34, "screened hybrid": -6.3, "r²SCAN+rVV10": -6.19, "rev-vdW-DF2": -6.06, "r²SCAN+rVV10 with spin–orbit coupling": -6.09}, "above_the_valence_band_eV": {"HSE06": -0.21, "screened hybrid": 0.14, "r²SCAN+rVV10": -0.24, "rev-vdW-DF2": -0.19, "r²SCAN+rVV10 with spin–orbit coupling": -0.34}, "below_the_conduction_band_eV": {"HSE06": 2.19, "screened hybrid": 2.33, "r²SCAN+rVV10": 1.81, "rev-vdW-DF2": 1.5, "r²SCAN+rVV10 with spin–orbit coupling": 1.74}}, {"transition": "(0/-1)", "caution": "Some of these results are doubtful; see the notes after them.", "from_the_vacuum_eV": {"HSE06": -5.03, "screened hybrid": -4.87, "r²SCAN+rVV10": -4.99, "rev-vdW-DF2": -5.0, "r²SCAN+rVV10 with spin–orbit coupling": -4.99}, "above_the_valence_band_eV": {"HSE06": 1.1, "screened hybrid": 1.57, "r²SCAN+rVV10": 0.96, "rev-vdW-DF2": 0.86, "r²SCAN+rVV10 with spin–orbit coupling": 0.76}, "below_the_conduction_band_eV": {"HSE06": 0.88, "screened hybrid": 0.9, "r²SCAN+rVV10": 0.61, "rev-vdW-DF2": 0.44, "r²SCAN+rVV10 with spin–orbit coupling": 0.64}, "notes_on_the_results": {"caution": ["At the charge -1, r²SCAN+rVV10 has another shape or spin than HSE06, and rev-vdW-DF2 starts from that."]}}, {"transition": "(-1/-2)", "caution": "Some of these results are doubtful; see the notes after them.", "from_the_vacuum_eV": {"HSE06": -4.06, "screened hybrid": -3.88, "r²SCAN+rVV10": -3.37, "rev-vdW-DF2": -2.95, "r²SCAN+rVV10 with spin–orbit coupling": -3.37}, "above_the_valence_band_eV": {"HSE06": 2.07, "screened hybrid": 2.57, "r²SCAN+rVV10": 2.58, "rev-vdW-DF2": 2.91, "r²SCAN+rVV10 with spin–orbit coupling": 2.38}, "below_the_conduction_band_eV": {"HSE06": -0.09, "screened hybrid": -0.09, "r²SCAN+rVV10": -1.01, "rev-vdW-DF2": -1.61, "r²SCAN+rVV10 with spin–orbit coupling": -0.99}, "notes_on_the_results": {"caution": ["At the charge -1, r²SCAN+rVV10 has another shape or spin than HSE06, and rev-vdW-DF2 starts from that."]}}], "agreement_of_the_methods": "HSE06, r²SCAN+rVV10 and rev-vdW-DF2 agree on the sign of the formation energy from the elements, and span 0.77 eV, or 51% of the largest. HSE06, screened hybrid, r²SCAN+rVV10 and rev-vdW-DF2 agree on its charge at mid-gap. From the vacuum, the 4 functionals' (+1/0) levels span 0.28 eV, or 14% of HSE06's gap. From the vacuum, the 4 functionals' (0/-1) levels span 0.16 eV, or 8% of HSE06's gap. From the vacuum, the 4 functionals' (-1/-2) levels span 1.11 eV, or 56% of HSE06's gap.", "states": [{"charge": 1, "method": "HSE06", "net_spin_μB": 2, "structure": "One Co lies 0.11 Å along the normal and 0.48 Å sideways from a site of Pt, with 1 O at 1.80 Å and 5 Se at 2.47 (×2), 2.53 (×2) and 2.81 Å. One O lies 0.51 Å inwards from a site of Se, with 1 Co at 1.80 Å and 2 Pt at 2.22 Å. The two sites are 2.50 Å apart. The Co and the O are 1.79 Å apart.", "largest_moments_μB": ["Co 2.56", "Se -0.48", "O 0.42", "Se -0.28", "Se -0.28", "Se 0.06", "Se 0.06"], "Bader_charges_e": ["Co +1.04", "O -0.94"], "one_electron_levels_in_the_gap_eV": {"HSE06": ["0.70: up, empty, 82% on Se, 9% on Co, 9% on Pt", "0.92: up, empty, 85% on Se, 10% on Pt", "1.56: down, empty, 49% on Co, 27% on Se, 14% on O, 10% on Pt", "1.61: down, empty, 58% on Co, 26% on Se, 12% on Pt", "1.87: down, empty, 45% on Se, 26% on Co, 26% on Pt"], "r²SCAN+rVV10 with spin–orbit coupling": ["0.06: empty", "0.68: empty", "1.04 (×2): empty", "1.31: empty"]}, "charge_correction_eV": 0.72, "nearest_atoms": ["Co 0.00 -0.83 0.03", "O 0.00 0.83 0.70", "Pt -1.78 1.85 -0.14", "Pt 1.78 1.85 -0.14", "Se 1.75 -2.27 1.17", "Se -1.75 -2.27 1.17", "Se 0.00 -3.35 -1.23", "Se 1.87 -0.26 -1.47", "Se -1.87 -0.26 -1.47", "Se 0.00 3.00 -1.46", "Se -1.79 3.94 1.23", "Se 1.79 3.94 1.23", "Se 3.60 0.81 1.23", "Se -3.60 0.81 1.23", "Pt 1.83 -4.48 -0.02", "Pt -1.83 -4.48 -0.02", "Pt 3.67 -1.31 -0.08", "Pt -3.67 -1.31 -0.08"], "next_states_found": [{"higher_by_eV": {"HSE06": 0.04}, "net_spin_μB": 4, "structure": "One Co lies 0.28 Å along the normal and 0.58 Å sideways from a site of Pt, with 1 O at 1.80 Å and 4 Se at 2.44 (×2) and 2.51 (×2) Å. From it, that site's other neighbours are 1 Se at 3.48 Å. One O lies 0.38 Å inwards and 0.12 Å sideways from a site of Se, with 1 Co at 1.80 Å and 2 Pt at 2.20 Å. The two sites are 2.50 Å apart. The Co and the O are 1.80 Å apart."}]}, {"charge": 0, "method": "HSE06", "net_spin_μB": 1, "structure": "One Co lies 0.28 Å sideways from a site of Pt, with 1 O at 1.96 Å and 5 Se at 2.46 (×2), 2.50 (×2) and 2.58 Å. One O lies 0.62 Å inwards from a site of Se, with 1 Co at 1.96 Å and 2 Pt at 2.15 Å. The two sites are 2.50 Å apart. The Co and the O are 1.95 Å apart.", "largest_moments_μB": ["Co 2.02", "Se -0.39", "Se -0.23", "Se -0.23", "Se -0.10", "Se -0.10", "O 0.10"], "Bader_charges_e": ["Co +0.92", "O -0.97"], "one_electron_levels_in_the_gap_eV": {"HSE06": ["0.04: up, filled, 85% on Se, 8% on Pt", "1.14: up, empty, 73% on Se, 13% on Co, 11% on Pt", "1.23: up, empty, 75% on Se, 16% on Co, 10% on Pt"], "r²SCAN+rVV10 with spin–orbit coupling": ["0.75: empty", "1.07: empty", "1.14: empty", "1.31: empty"]}, "nearest_atoms": ["Co 0.00 -0.92 -0.07", "O 0.00 0.92 0.57", "Pt -1.75 1.94 -0.18", "Pt 1.75 1.94 -0.18", "Se 1.78 -2.14 1.19", "Se -1.78 -2.14 1.19", "Se 0.00 -3.22 -1.26", "Se 1.87 -0.17 -1.48", "Se -1.87 -0.17 -1.48", "Se 0.00 3.10 -1.51", "Se 3.58 0.92 1.21", "Se -3.58 0.92 1.21", "Se -1.77 4.04 1.20", "Se 1.77 4.04 1.20", "Pt 1.83 -4.35 -0.02", "Pt -1.83 -4.35 -0.02", "Pt 3.67 -1.20 -0.09", "Pt -3.67 -1.20 -0.09"], "next_states_found": [{"higher_by_eV": {"HSE06": 0.38}, "net_spin_μB": 3, "structure": "One Co lies 0.14 Å along the normal and 0.36 Å sideways from a site of Pt, with 1 O at 1.89 Å and 5 Se at 2.47 (×2), 2.50 (×2) and 2.87 Å. One O lies 0.56 Å inwards from a site of Se, with 1 Co at 1.89 Å and 2 Pt at 2.17 Å. The two sites are 2.50 Å apart. The Co and the O are 1.89 Å apart."}, {"higher_by_eV": {"HSE06": 0.4}, "net_spin_μB": 5, "structure": "One Co lies 0.24 Å along the normal and 0.62 Å sideways from a site of Pt, with 1 O at 1.80 Å, 4 Se at 2.52 (×2) and 2.62 (×2) Å and 2 Pt at 3.14 Å. From it, that site's other neighbours are 1 Se at 3.25 Å. One O lies 0.41 Å inwards and 0.17 Å sideways from a site of Se, with 1 Co at 1.80 Å and 2 Pt at 2.19 Å. The two sites are 2.50 Å apart. The Co and the O are 1.80 Å apart."}]}, {"charge": -1, "method": "HSE06", "net_spin_μB": 2, "structure": "One Co lies 0.05 Å along the normal and 0.24 Å sideways from a site of Pt, with 1 O at 2.08 Å and 5 Se at 2.46 (×2), 2.48 (×2) and 2.86 Å. One O lies 0.58 Å inwards and 0.08 Å sideways from a site of Se, with 1 Co at 2.08 Å and 2 Pt at 2.12 Å. The two sites are 2.50 Å apart. The Co and the O are 2.09 Å apart.", "largest_moments_μB": ["Co 2.26", "Se -0.12", "Se -0.12", "O 0.10", "Se -0.09", "Se -0.08", "Se 0.06"], "Bader_charges_e": ["Co +0.96", "O -0.98"], "one_electron_levels_in_the_gap_eV": {"HSE06": ["0.11: up, filled, 85% on Se, 9% on Pt", "0.45: up, filled, 81% on Se, 10% on Pt, 7% on Co", "1.40: up, empty, 72% on Se, 16% on Co, 11% on Pt", "0.21: down, filled, 81% on Se, 11% on Pt, 6% on Co"], "r²SCAN+rVV10 with spin–orbit coupling": ["0.02 (×2): filled", "0.11 (×2): filled", "0.19 (×2): filled"]}, "charge_correction_eV": 0.77, "nearest_atoms": ["Co 0.00 -0.99 -0.05", "O 0.00 0.99 0.61", "Pt 1.73 1.93 -0.17", "Pt -1.73 1.93 -0.17", "Se 1.78 -2.21 1.18", "Se -1.78 -2.21 1.18", "Se -1.86 -0.18 -1.45", "Se 1.86 -0.18 -1.45", "Se 0.00 -3.47 -1.46", "Se 0.00 3.09 -1.51", "Se 3.56 0.89 1.22", "Se -3.56 0.89 1.22", "Se -1.77 4.04 1.21", "Se 1.77 4.04 1.21", "Pt -1.83 -4.38 -0.05", "Pt 1.83 -4.38 -0.05", "Pt 3.67 -1.22 -0.09", "Pt -3.67 -1.22 -0.09"], "next_states_found": [{"higher_by_eV": {"HSE06": 0.07}, "net_spin_μB": 2, "structure": "One Co lies 0.28 Å sideways from a site of Pt, with 1 O at 1.98 Å and 5 Se at 2.46, 2.50, 2.61, 2.64 and 2.70 Å. One O lies 0.63 Å inwards from a site of Se, with 1 Co at 1.98 Å and 2 Pt at 2.14 Å. The two sites are 2.50 Å apart. The Co and the O are 1.98 Å apart."}, {"higher_by_eV": {"HSE06": 0.09}, "net_spin_μB": 0, "structure": "One Co lies 0.07 Å along the normal and 0.15 Å sideways from a site of Pt, with 1 O at 2.07 Å and 5 Se at 2.39 (×2), 2.42 and 2.44 (×2) Å. One O lies 0.60 Å inwards and 0.05 Å sideways from a site of Se, with 1 Co at 2.07 Å and 2 Pt at 2.14 Å. The two sites are 2.50 Å apart. The Co and the O are 2.06 Å apart."}]}, {"charge": -2, "method": "HSE06", "net_spin_μB": 3, "structure": "One Co lies 0.07 Å along the normal and 0.27 Å sideways from a site of Pt, with 1 O at 2.05 Å and 5 Se at 2.61 (×2), 2.63 (×2) and 2.78 Å. One O lies 0.61 Å inwards and 0.09 Å sideways from a site of Se, with 1 Co at 2.05 Å and 2 Pt at 2.12 Å. The two sites are 2.50 Å apart. The Co and the O are 2.05 Å apart.", "largest_moments_μB": ["Co 2.61", "O 0.07"], "Bader_charges_e": ["Co +1.03", "O -0.99"], "one_electron_levels_in_the_gap_eV": {"HSE06": ["0.16: up, filled, 85% on Se, 10% on Pt", "0.30: up, filled, 79% on Se, 15% on Pt", "0.65: up, filled, 78% on Se, 11% on Pt, 8% on Co", "0.72: up, filled, 79% on Se, 10% on Co, 10% on Pt", "0.18: down, filled, 84% on Se, 10% on Pt", "0.38 (×2): down, filled, 77% on Se, 14% on Pt, 8% on Co"], "r²SCAN+rVV10 with spin–orbit coupling": ["0.04: filled", "0.10: filled", "0.21: filled", "0.28: filled", "0.55: filled", "0.61: filled", "0.75: filled", "0.83: filled"]}, "charge_correction_eV": 3.06, "nearest_atoms": ["Co 0.00 -0.98 -0.02", "O 0.00 0.98 0.58", "Pt -1.74 1.91 -0.19", "Pt 1.74 1.91 -0.19", "Se -1.89 -2.28 1.27", "Se 1.89 -2.28 1.27", "Se 0.00 -3.42 -1.36", "Se 1.97 -0.16 -1.52", "Se -1.97 -0.16 -1.52", "Se 0.00 3.07 -1.53", "Se -3.56 0.88 1.20", "Se 3.56 0.88 1.20", "Se -1.76 4.03 1.20", "Se 1.76 4.03 1.20", "Pt -1.83 -4.41 -0.02", "Pt 1.84 -4.41 -0.02", "Pt -3.68 -1.24 -0.09", "Pt 3.68 -1.24 -0.08"]}], "lowest_neutral_shapes_of_the_search": [{"method": "r²SCAN+rVV10, roughly, in the small cell", "above_the_lowest_eV": 0.0, "net_spin_μB": 1, "structure": "One Co lies 0.20 Å sideways from a site of Pt, with 1 O at 1.90 Å and 5 Se at 2.42 (×2) and 2.45 (×3) Å. One O lies 0.68 Å inwards and 0.14 Å sideways from a site of Se, with 1 Co at 1.90 Å and 2 Pt at 2.21 Å. The two sites are 2.50 Å apart. The Co and the O are 1.89 Å apart."}, {"method": "r²SCAN+rVV10, roughly, in the small cell", "above_the_lowest_eV": 0.48, "net_spin_μB": 3, "structure": "One Co lies 0.16 Å along the normal and 0.32 Å sideways from a site of Pt, with 1 O at 1.88 Å and 5 Se at 2.43, 2.45, 2.51 (×2) and 2.82 Å. One O lies 0.59 Å inwards from a site of Se, with 1 Co at 1.88 Å and 2 Pt at 2.20 Å. The two sites are 2.51 Å apart. The Co and the O are 1.87 Å apart."}, {"method": "r²SCAN+rVV10, roughly, in the small cell", "above_the_lowest_eV": 0.83, "net_spin_μB": 5, "structure": "One Co lies 0.28 Å along the normal and 0.61 Å sideways from a site of Pt, with 1 O at 1.81 Å, 4 Se at 2.51, 2.53, 2.60 and 2.62 Å and 2 Pt at 3.12 Å. From it, that site's other neighbours are 1 Se at 3.29 Å. One O lies 0.38 Å inwards and 0.16 Å sideways from a site of Se, with 1 Co at 1.81 Å and 2 Pt at 2.20 Å. The two sites are 2.51 Å apart. The Co and the O are 1.81 Å apart."}, {"method": "r²SCAN+rVV10, roughly, in the small cell", "above_the_lowest_eV": 1.49, "net_spin_μB": 3, "structure": "One Co lies 0.16 Å along the normal and 0.34 Å sideways from a site of Pt, with 1 O at 1.91 Å and 5 Se at 2.37, 2.42 (×2), 2.48 and 2.90 Å. One O lies in the sheet's middle plane, bridging two atoms, with 1 Se at 1.80 Å, 1 Co at 1.91 Å and 1 Pt at 2.25 Å. A site of Se is empty, and around it Pt–Pt is 3.81 Å, against 3.68 Å in the perfect sheet. The two sites are 2.50 Å apart. The Co and the O are 1.91 Å apart."}], "run_times": ["r²SCAN+rVV10 single point in our DFT code (36 atoms): 16 s on 4 vCPUs (AMD EPYC).", "r²SCAN+rVV10 rough relaxations of the search, up to eight in turn, in our DFT code, 21 runs (36 atoms): 38 to 2,004 s each on 4 vCPUs (AMD EPYC 9755).", "relaxations with a learned potential, and not DFT (36 atoms): 3 s on one shared H100.", "r²SCAN+rVV10 single point in our DFT code, 6 runs (75 atoms): 33 to 243 s each on 16 vCPUs (AMD EPYC, AMD EPYC 9755).", "r²SCAN+rVV10 relaxation in our DFT code, 19 runs (75 atoms): 142 to 1,280 s each on 16 vCPUs (AMD EPYC 9755).", "HSE06 single point in our DFT code (75 atoms): 195 s on 16 vCPUs (AMD EPYC).", "HSE06 relaxation in our DFT code, 24 runs (75 atoms): 13 to 50 s each on one H100.", "HSE06 search for a lower electronic state in our DFT code, 6 runs (75 atoms): 59 to 89 s each on one H100.", "r²SCAN+rVV10 search for a lower electronic state in our DFT code, 4 runs (75 atoms): 533 to 1,184 s each on 16 vCPUs (AMD EPYC 9755).", "screened hybrid single point in our DFT code (75 atoms): 23 s on one H200.", "screened hybrid single point with a search for a lower electronic state in our DFT code, 4 runs (75 atoms): 100 to 127 s each on one H100.", "rev-vdW-DF2 single point in our DFT code (75 atoms): 33 s on 16 vCPUs (AMD EPYC).", "rev-vdW-DF2 relaxation with a search for a lower electronic state in our DFT code, 4 runs (75 atoms): 127 to 562 s each on 16 vCPUs (AMD EPYC 9755).", "r²SCAN+rVV10 spin–orbit single point in our DFT code (75 atoms): 12 s on one H100.", "r²SCAN+rVV10 spin–orbit single point with a search for a lower electronic state in our DFT code, 4 runs (75 atoms): 20 to 56 s each on one H100."]}